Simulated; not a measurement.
{"formula": "Sr2LaNbN4", "space_group": "Pmn2_1", "property": "elastic stiffness", "method": {"name": "r²SCAN, from the stresses under strains of about 1% with the atoms relaxed, at 0 K", "program": "dft", "known_error": "In our tests of r²SCAN on semiconductors and insulators without moments, the bulk modulus was typically 6% from the measured one (167 crystals), and the shear modulus 4%, mostly too high (57)."}, "notes": ["The constants are the independent ones, in Voigt's notation, with x along a and y in the plane of a and b.", "The first three moduli are a polycrystal's, as Hill's means of Reuss's and Voigt's bounds, and they give the sound speeds and the Debye temperature. The hydrostatic bulk modulus is a single crystal's, in the limit of zero pressure. The minimum conductivity is Cahill's estimate of what vibrations alone would carry in the same solid fully disordered, at high temperature, and isn't the crystal's.", "An elastically stable crystal can still have unstable vibrations.", "The remaining notes are on the crystal's structure and ground state.", "The gap in r²SCAN is typically 20 to 30% too narrow, by our tests."], "caution": "Some of these results are doubtful; see the notes after them.", "structure": {"cell": {"a": 7.767, "b": 7.113, "c": 5.64}, "sites": [["Sr", "4b", 0.2448, 0.1664, 0], ["La", "2a", 0, 0.3614, 0.494], ["Nb", "2a", 0, 0.6736, 0.9693], ["N", "2a", 0, 0.4047, 0.0546], ["N", "2a", 0, 0.6668, 0.6284], ["N", "4b", 0.2191, 0.8053, 0.0438]], "relaxed_in": "r²SCAN", "starting_structure": "a calculated one from the Alexandria database"}, "values": {"bulk_modulus_GPa": 83.2, "shear_modulus_GPa": 14.7, "young_modulus_GPa": 41.7, "poisson_ratio": 0.42, "elastically_stable": true, "elastic_constants_GPa": {"C11": 123, "C12": 87.2, "C13": 65.1, "C22": 138, "C23": 77.2, "C33": 80.8, "C44": 47.3, "C55": 43.1, "C66": 0.8}, "density_g_per_cm3": 4.94, "hydrostatic_bulk_modulus_GPa": 77.4, "bulk_modulus_bounds_GPa": [77.4, 89.0], "shear_modulus_bounds_GPa": [3.7, 25.7], "universal_anisotropy_index": 30, "bulk_over_shear_modulus": 5.66, "young_moduli_along_x_y_z_GPa": [61.1, 55.0, 33.6], "linear_compressibilities_along_x_y_z_per_TPa": [2.9, -0.44, 10.5], "longitudinal_sound_speed_km_per_s": 4.56, "transverse_sound_speed_km_per_s": 1.73, "mean_sound_speed_km_per_s": 1.96, "debye_temperature_K": 217, "minimum_lattice_thermal_conductivity_W_per_m_K": 0.62}, "ground_state": {"method": "r²SCAN", "program": "dft", "energy_above_hull_meV_per_atom": 21, "magnetic_order": "none"}, "notes_on_the_results": {"notes": ["The crystal is so anisotropic that its polycrystal's shear modulus, and what follows from that, is only a rough guide. The stiffness against the strain ε₆ is so near zero that a small error could make the crystal unstable.", "With so soft a strain, the shear modulus, and all that follows from that, is rough."]}, "run_times": {"this_property": ["r²SCAN relaxation in a fixed cell for the elastic constants, 7 runs (16 atoms, 72 k-points): from 13 s (3 steps) to 26 s (5 steps) on 16 vCPUs (AMD EPYC), summing to 2.5 min."]}}